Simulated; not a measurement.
{"formula": "NbAt2Cl2", "space_group": "Immm", "property": "electric field gradients and quadrupole couplings", "method": {"name": "r²SCAN+rVV10", "program": "dft", "known_error": "In our tests on 74 crystals, 83 quadrupole couplings of various elements lay typically 10% from the measured ones, and within 25% four times in five, though small ones can be far off."}, "notes": ["The gradients are for atoms at rest. Vzz is the tensor's principal value of largest size. A coupling is the size of eQVzz/h, for the isotope's tabulated quadrupole moment Q (Stone, IAEA, INDC(NDS)-0833, 2021). A site's number counts its element's sites in the structure's order.", "Spin–orbit coupling is left out, which can move the gradients at and beside At. In our tests it moved some heavy elements' by next to nothing, and Bi's in Bi₂Se₃ by over half.", "We haven't compared a gradient at At1 and At2 with measurement, so the known error doesn't cover it.", "The remaining notes are on the crystal's structure and ground state.", "Nearly all the compounds of At from which the hull is built are copies of like elements' compounds, so a missing competing phase is likelier than usual.", "Spin–orbit coupling, left out unless a result names it, is strong in At. In our r²SCAN tests it raised four astatides' formation energies by 0.2 eV per At atom, lowered KAtF₄'s by as much, and narrowed the astatides' gaps by up to 0.9 eV.", "The ground state's two gaps alone don't show whether spin–orbit coupling has inverted the bands.", "With spin–orbit coupling a gap in r²SCAN+rVV10 is usually too narrow, unless the bands are inverted, so it needn't be nearer the real one than the gap without."], "caution": "The crystal's structure or ground state is in some doubt; see the notes after the results.", "structure": {"cell": {"a": 7.731, "b": 8.226, "c": 9.825}, "sites": [["Nb", "4e", 0.2059, 0, 0], ["At", "4i", 0, 0, 0.2395], ["At", "4j", 0.5, 0, 0.201], ["Cl", "8n", 0.2276, 0.2832, 0]], "relaxed_in": "r²SCAN+rVV10", "starting_structure": "a guess, made by putting other elements into another crystal's structure, with its cell estimated from like compounds, by learned potentials and a fit to DFT's volumes"}, "values": {"sites": {"Nb": {"Vzz_1e21_V_per_m2": -3.3, "asymmetry": 0.75, "isotope": "93Nb", "quadrupole_coupling_size_MHz": 25.5, "highest_NQR_line_MHz": 4.05}, "At1": {"Vzz_1e21_V_per_m2": -62.3, "asymmetry": 0.09}, "At2": {"Vzz_1e21_V_per_m2": -78.8, "asymmetry": 0.44}, "Cl": {"Vzz_1e21_V_per_m2": 4.69, "asymmetry": 0.23, "Vzz_axis": "along b (towards a neighbouring Nb)", "isotope": "35Cl", "quadrupole_coupling_size_MHz": 9.27, "highest_NQR_line_MHz": 4.68}}}, "ground_state": {"method": "r²SCAN+rVV10", "program": "dft", "energy_above_hull_meV_per_atom": 0, "magnetic_order": "none"}, "notes_on_the_results": {"notes": ["By Löwdin's projections, Cl's p orbital along the axis of Vzz holds 1.73 electrons, and the two across it 1.82 each on average. These counts move charge from anions to cations, so they compare only between sites with like neighbours, and to about 0.03 electron. In our tests an imbalance of under 0.2 electron followed the gradient poorly.", "The remaining notes are on the crystal's structure and ground state.", "At its size, the gap in r²SCAN+rVV10 is typically 20 to 40% too narrow, by our tests, and can be under half the real one."]}, "run_times": {"this_property": ["r²SCAN+rVV10 single point with electric field gradients (10 atoms, 5×5×5 k-mesh): 34 s on 4 vCPUs (Intel Xeon).", "r²SCAN+rVV10 single point (10 atoms, 5×5×5 k-mesh): 50 s on 4 vCPUs (Intel Xeon).", "Together these used 5.6 vCPU-minutes."]}}